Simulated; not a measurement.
{"formula": "Zn4MnTe4Se", "space_group": "I-4", "property": "shifts of the vibrations at Γ with pressure", "method": {"name": "harmonic modes at Γ, from force constants by displacements in r²SCAN+rVV10, in cells with 2% less and more volume, with the shape and atoms relaxed, in the same magnetic order", "program": "The DFT code, with our own scripts for the modes and their slopes", "known_error": "We haven't tested a magnet's slopes against measurement, but in 14 insulators without moments, half of 62 measured slopes, all under 10 cm⁻¹ per GPa, were met within 0.4."}, "notes": ["A Grüneisen parameter is −d ln ν/d ln V, and a slope is that times the frequency over the bulk modulus, both at zero pressure and 0 K.", "In our tests, two codes' Grüneisen parameters differed by up to 0.15 for lines above 170 cm⁻¹, and mostly by up to 0.4 for those from 90 to 150, and none under 90 was compared. For a line near 90 cm⁻¹ that pressure softens fast, they were −5.9 and −4.4.", "Polar modes are taken at their transverse frequencies.", "The values leave out spin–orbit coupling.", "The remaining notes are on the crystal's structure and ground state.", "Without a U, the gap in r²SCAN+rVV10 of a compound with moments on an open d shell can be several times too narrow.", "With spin–orbit coupling a gap in r²SCAN+rVV10 is usually too narrow, so it needn't be nearer the real one than the gap without.", "r²SCAN+rVV10 can choose the wrong magnetic order, or give one to a crystal that really has none."], "caution": "The crystal's structure or ground state is in some doubt; see the notes after the results.", "structure": {"cell": {"a": 9.534, "c": 6.04}, "sites": [["Zn", "8g", 0.0953, 0.3108, 0.4849], ["Mn", "2a", 0, 0, 0], ["Te", "8g", 0.1028, 0.7927, 0.7426], ["Se", "2c", 0, 0.5, 0.25]], "relaxed_in": "r²SCAN+rVV10", "starting_structure": "a calculated one, made by putting other elements into a structure from the Materials Project or the Crystallography Open Database and relaxing it with the learned potential PET-OMat"}, "values": {"highest_mode_slope_cm-1_per_GPa": 7.5, "highest_mode_gruneisen_parameter": 1.91, "least_gruneisen_parameter_of_modes_from_50_cm-1": -1.0, "modes": [{"frequency_cm-1": 62, "symmetry": "B", "allowed_in": "Raman and infrared", "gruneisen_parameter": -1.0, "slope_cm-1_per_GPa": -1.1, "kinetic_energy_and_motion": "Te 56%, Zn 35%"}, {"frequency_cm-1": 62, "symmetry": "A", "allowed_in": "Raman", "gruneisen_parameter": -0.6, "slope_cm-1_per_GPa": -0.7, "kinetic_energy_and_motion": "Zn 50%, Te 50%"}, {"frequency_cm-1": 65, "symmetry": "E", "allowed_in": "Raman and infrared", "gruneisen_parameter": -0.7, "slope_cm-1_per_GPa": -0.8, "kinetic_energy_and_motion": "Te 54%, Zn 24%, Mn 19%"}, {"frequency_cm-1": 75, "symmetry": "B", "allowed_in": "Raman and infrared", "gruneisen_parameter": -0.3, "slope_cm-1_per_GPa": -0.4, "kinetic_energy_and_motion": "Zn 37%, Te 35%"}, {"frequency_cm-1": 75, "symmetry": "E", "allowed_in": "Raman and infrared", "gruneisen_parameter": -0.3, "slope_cm-1_per_GPa": -0.4, "kinetic_energy_and_motion": "Zn 50%, Te 38%"}, {"frequency_cm-1": 75, "symmetry": "A", "allowed_in": "Raman", "gruneisen_parameter": -0.4, "slope_cm-1_per_GPa": -0.5, "kinetic_energy_and_motion": "Te 53%, Zn 47%"}, {"frequency_cm-1": 122, "symmetry": "A", "allowed_in": "Raman", "gruneisen_parameter": 1.1, "slope_cm-1_per_GPa": 2.6, "kinetic_energy_and_motion": "Te 92%"}, {"frequency_cm-1": 135, "symmetry": "B", "allowed_in": "Raman and infrared", "gruneisen_parameter": 1.3, "slope_cm-1_per_GPa": 3.4, "kinetic_energy_and_motion": "Te 61%, Se 20%, Zn 18%"}, {"frequency_cm-1": 136, "symmetry": "E", "allowed_in": "Raman and infrared", "gruneisen_parameter": 1.2, "slope_cm-1_per_GPa": 3.2, "kinetic_energy_and_motion": "Te 54%, Zn 25%, Se 20%"}, {"frequency_cm-1": 170, "symmetry": "E", "allowed_in": "Raman and infrared", "gruneisen_parameter": 1.46, "slope_cm-1_per_GPa": 4.7, "kinetic_energy_and_motion": "Zn 72%, Te 26%; stretches Zn–Te"}, {"frequency_cm-1": 170, "symmetry": "B", "allowed_in": "Raman and infrared", "gruneisen_parameter": 1.38, "slope_cm-1_per_GPa": 4.5, "kinetic_energy_and_motion": "Zn 80%, Te 18%; stretches Zn–Te"}, {"frequency_cm-1": 172, "symmetry": "A", "allowed_in": "Raman", "gruneisen_parameter": 1.88, "slope_cm-1_per_GPa": 6.1, "kinetic_energy_and_motion": "Zn 64%, Te 36%; stretches Zn–Te"}, {"frequency_cm-1": 174, "symmetry": "B", "allowed_in": "Raman and infrared", "gruneisen_parameter": 1.95, "slope_cm-1_per_GPa": 6.4, "kinetic_energy_and_motion": "Zn 60%, Te 40%; stretches Zn–Te"}, {"frequency_cm-1": 177, "symmetry": "E", "allowed_in": "Raman and infrared", "gruneisen_parameter": 1.84, "slope_cm-1_per_GPa": 6.2, "kinetic_energy_and_motion": "Zn 59%, Te 40%; stretches Zn–Te"}, {"frequency_cm-1": 177, "symmetry": "A", "allowed_in": "Raman", "gruneisen_parameter": 2.08, "slope_cm-1_per_GPa": 7.0, "kinetic_energy_and_motion": "Zn 61%, Te 39%; stretches Zn–Te"}, {"frequency_cm-1": 184, "symmetry": "A", "allowed_in": "Raman", "gruneisen_parameter": 1.53, "slope_cm-1_per_GPa": 5.4, "kinetic_energy_and_motion": "Zn 69%, Te 31%; stretches Zn–Te"}, {"frequency_cm-1": 200, "symmetry": "B", "allowed_in": "Raman and infrared", "gruneisen_parameter": 1.74, "slope_cm-1_per_GPa": 6.6, "kinetic_energy_and_motion": "Mn 49%, Se 18%, Te 17%"}, {"frequency_cm-1": 200, "symmetry": "E", "allowed_in": "Raman and infrared", "gruneisen_parameter": 1.89, "slope_cm-1_per_GPa": 7.2, "kinetic_energy_and_motion": "Mn 35%, Se 27%, Zn 24%; stretches Zn–Se"}, {"frequency_cm-1": 205, "symmetry": "E", "allowed_in": "Raman and infrared", "gruneisen_parameter": 1.78, "slope_cm-1_per_GPa": 6.9, "kinetic_energy_and_motion": "Mn 35%, Se 28%, Te 19%; stretches Zn–Se"}, {"frequency_cm-1": 207, "symmetry": "B", "allowed_in": "Raman and infrared", "gruneisen_parameter": 1.91, "slope_cm-1_per_GPa": 7.5, "kinetic_energy_and_motion": "Se 37%, Zn 25%, Mn 21%; stretches Zn–Se"}], "bulk_modulus_GPa": 53, "percent_change_of_axes_for_1_percent_of_volume": {"a": 0.34, "c": 0.32}}, "ground_state": {"method": "r²SCAN+rVV10", "program": "dft", "energy_above_hull_meV_per_atom": 38, "magnetic_order": "antiferromagnetic"}, "notes_on_the_results": {"notes": ["A separate calculation of its harmonic spectrum, by frozen waves, found no imaginary mode at its own wavevectors.", "The remaining notes are on the crystal's structure and ground state.", "The ground state's band edges weren't searched for again with spin–orbit coupling, so its gap with that may be too wide."]}, "run_times": {"this_property": ["r²SCAN+rVV10 relaxation in a fixed cell, 5 runs (20 atoms, 72 k-points, spin-polarised): from 22 s (1 step) to 40 s (3 steps) on 16 vCPUs (AMD EPYC), summing to 2.8 min.", "r²SCAN+rVV10 finite-difference Γ-point phonons with their ground state, 3 runs (20 atoms, 24 k-points, spin-polarised): 6.0 to 6.2 min each on 16 vCPUs (Intel Xeon), summing to 18 min.", "Together these used 5.6 vCPU-hours."]}}